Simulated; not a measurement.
{"formula": "NiPt6Ag", "space_group": "P4/mmm", "property": "magnetic ground state among collinear orders", "method": {"name": "r²SCAN", "program": "dft", "known_error": "On metals of V to Ni other than oxides and halides in our tests, it told rightly whether a magnet has a net moment or is an antiferromagnet in 82 of 96, made strong magnets' net moments 14% too large on average, and gave moments to 13 of 22 that have no magnetic order. Its competing phases and elements may have used any of our builds. Put on one zero, their energies agreed within 0.13 meV per atom in nine of ten, but about one magnetic run in fifty ended in another state."}, "notes": ["The moments are spins alone, and a site's is that within a sphere whose radius is about 0.4 of its atom's shortest bond.", "The values with spin–orbit coupling rest on a further run, with no atom moved and the spins started along c. All the others leave it out.", "Plain r²SCAN's moments in the antiferromagnetic metals that we tested were about right where the measured ones are large, but 1 to 2 μB too high where those are about 2 μB or less. Plain r²SCAN also gives moments, small or large, to many metals that have no magnetic order."], "caution": "Some of these results are doubtful; see the notes after them.", "values": {"magnetic_order": "antiferromagnetic", "kind_of_order_is_decided_in_this_method": true, "net_moment_μB_per_formula_unit": 0.0, "site_moments_μB": {"Ni": [1.1, -1.1]}, "with_spin_orbit": {"sizes_of_spin_moments_μB": {"Ni": 1.06}}, "without_it_on_the_same_k_points": {"sizes_of_spin_moments_μB": {"Ni": 1.11}}, "list_of_orders": [{"order": "the ground state's order (spins opposed in all of the Ni–Ni pairs at 3.92 Å and all at 7.81 Å)", "energy_meV_per_magnetic_atom": -27}, {"order": "spins opposed in all of the Ni–Ni pairs at 3.92 Å and none at 7.81 Å", "energy_meV_per_magnetic_atom": -15.9}, {"order": "parallel spins", "energy_meV_per_magnetic_atom": 0}, {"order": "spins opposed in none of the Ni–Ni pairs at 3.92 Å and all at 7.81 Å", "energy_meV_per_magnetic_atom": 12.7}]}, "structure": {"cell": {"a": 3.918, "c": 7.8}, "sites": [["Ni", "1a", 0, 0, 0], ["Pt", "1c", 0.5, 0.5, 0], ["Pt", "1d", 0.5, 0.5, 0.5], ["Pt", "4i", 0, 0.5, 0.239], ["Ag", "1b", 0, 0, 0.5]], "relaxed_in": "r²SCAN", "starting_structure": "a calculated one from the Alexandria database"}, "ground_state": {"method": "r²SCAN", "program": "dft", "energy_above_hull_meV_per_atom": 33}, "notes_on_the_results": {"notes": ["By their coarse meshes of k-points, the list's energies can be several meV off.", "Spins are opposed in all of the Ni–Ni pairs at 3.92 Å and in none at 5.54 Å. The spins form alternating (111) layers, 2.6 Å apart.", "This is the lowest state found from seven collinear starts. The list's distances and energies, per Ni, are from rougher runs with fewer k-points, on the structure relaxed from parallel spins. With the two compared states relaxed and with the full k-points, this state lies 21 meV per Ni below parallel spins. The list leaves out further states, from +15.0 up."]}}